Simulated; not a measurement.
{"formula": "KCdNpCl6", "space_group": "P-31c", "property": "magnetic ground state among collinear orders", "method": {"name": "r²SCAN+U (U = 1 eV on Np)", "program": "dft", "known_error": "Our tests don't give its error for the magnetic order of a compound of Np or Pu, and it can choose the wrong order, or give one to a crystal that really has none."}, "notes": ["The moments are spins alone, and a site's is that within a sphere whose radius is about 0.4 of its atom's shortest bond.", "The values with spin–orbit coupling rest on a further run, with no atom moved and the spins started along c. All the others leave it out. A small change in an actinide's spin doesn't show that the coupling matters little.", "The moments on neptunium are the spins alone, without the orbital moment, which opposes the spin and is usually as large or larger. The real moments on neptunium, and their order, may be quite different, or they may vanish.", "With spin–orbit coupling a gap in r²SCAN+U is usually too narrow, so it needn't be nearer the real one than the gap without."], "caution": "Some of these results are doubtful; see the notes after them.", "values": {"magnetic_order": "ferromagnetic", "kind_of_order_is_decided_in_this_method": false, "net_moment_μB_per_formula_unit": 4.0, "magnetisation_T": 0.16, "site_moments_μB": {"Np": 3.71}, "with_spin_orbit": {"sizes_of_spin_moments_μB": {"Np": 3.58}, "net_spin_moment_μB_per_formula_unit": 3.88}, "without_it_on_the_same_k_points": {"sizes_of_spin_moments_μB": {"Np": 3.71}, "net_spin_moment_μB_per_formula_unit": 4.0}, "list_of_orders": [{"order": "spins opposed in 2/3 of the Np–Np pairs at 7.07 Å and half at 7.79 Å", "energy_meV_per_magnetic_atom": -0.1}, {"order": "spins opposed in 2/3 of the Np–Np pairs at 7.07 Å and 2/3 at 7.79 Å", "energy_meV_per_magnetic_atom": -0.1}, {"order": "spins opposed in 2/3 of the Np–Np pairs at 7.07 Å and 1/3 at 7.79 Å", "energy_meV_per_magnetic_atom": -0.1}, {"order": "spins opposed in none of the Np–Np pairs at 7.07 Å and half at 7.79 Å", "energy_meV_per_magnetic_atom": 0.0}, {"order": "parallel spins", "energy_meV_per_magnetic_atom": 0}]}, "structure": {"cell": {"a": 7.071, "c": 13.266}, "sites": [["K", "2b", 0, 0, 0], ["Cd", "2c", "1/3", "2/3", 0.25], ["Np", "2d", "2/3", "1/3", 0.25], ["Cl", "12i", 0.0134, 0.3713, 0.1372]], "relaxed_in": "r²SCAN+U (U = 1 eV on Np)", "starting_structure": "a calculated one from the Alexandria database"}, "ground_state": {"method": "r²SCAN+U", "program": "dft", "energy_above_hull_meV_per_atom": 49}, "notes_on_the_results": {"notes": ["By their coarse meshes of k-points, the list's energies can be several meV off.", "The magnetic order is undecided, since the lowest states are too close to rank with confidence. One of them has opposed spins and no net moment, and the values are for another. The spins lie 7.1 Å or more apart and hardly couple, so they would be paramagnetic at all but the lowest temperatures.", "This is the lowest state found from six collinear starts. The list's distances and energies, per Np, are from rougher runs with fewer k-points, on the structure relaxed from parallel spins. The differences below zero are too small for those runs to tell, and the lowest had no final run. In the rougher runs, an opposed order at −0.1 meV per Np has a gap in r²SCAN+U that is 0.06 eV wider than parallel spins'. The list leaves out further states, from 0.0 up.", "The electrons with a U may settle in several states, and this is the lowest that a search found in this cell."]}}